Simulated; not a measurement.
{"formula": "Cs3DyEr2Te6", "space_group": "C2/m", "property": "band gap", "method": {"name": "HSE06, without phonons or spin–orbit coupling, but for the values that name the coupling", "program": "our DFT code", "known_error": "In our tests on six semiconductors with 4f electrons in the core, HSE06's gap was narrower than the measured one, mostly an edge of absorption, by 0.35 eV on average and by up to 0.6."}, "notes": ["HSE06's band edges were sought on its k-mesh, at points where the ground state's bands lie at or near their edges, and where its own levels pointed to a narrower gap. So a place that symmetry doesn't fix is usually taken from those bands, and is only rough.", "Real 4f levels can lie within the gap, and absorb light below it.", "Coordinates of k are in the reciprocal axes of the conventional cell.", "The remaining notes are on the crystal's structure and ground state.", "Dy and Er are calculated as trivalent, with their 4f electrons held in the core, so those moments and levels are left out. Their PAW files are pslibrary's, regenerated with an added f projector that was set by agreement with VASP.", "The ground state's values with spin–orbit coupling are our DFT code's without it, plus the changes that VASP finds in r²SCAN, since our DFT code can't add it with our PAW files that hold 4f electrons in the core."], "caution": "The crystal's structure or ground state is in some doubt; see the notes after the results.", "structure": {"cell": {"a": 7.74, "b": 13.405, "c": 9.217, "beta": 106.25}, "sites": [["Cs", "2a", 0, 0, 0], ["Cs", "4g", 0, 0.3341, 0], ["Dy", "2d", 0, 0.5, 0.5], ["Er", "4h", 0, 0.1668, 0.5], ["Te", "4i", 0.228, 0, 0.6899], ["Te", "8j", 0.2311, 0.3323, 0.6903]], "relaxed_in": "r²SCAN+rVV10", "starting_structure": "a calculated one from the Alexandria database"}, "values": {"band_gap_eV": 1.89, "gap_type": "indirect", "valence_top_at": "Γ", "conduction_bottom_at": "zone-boundary point k = (0.5, 0.5, −0.5)", "least_direct_gap_eV": 2.57, "least_direct_gap_at": "near k = (0.51, 0.29, −0.45)", "band_gap_with_spin_orbit_eV": 1.58, "least_direct_gap_with_spin_orbit_eV": 2.39}, "ground_state": {"method": "r²SCAN+rVV10", "program": "our DFT code", "energy_above_hull_meV_per_atom": 0, "band_gap_eV": 1.52, "band_gap_with_spin_orbit_eV": 1.21, "magnetic_order_without_4f_moments": "none"}, "notes_on_the_results": {"notes": ["The gap with spin–orbit coupling is HSE06's, less the 0.31 eV that the coupling takes from the gap in VASP's r²SCAN on this structure. That is only an estimate, and may be too wide, since VASP's band edges weren't searched for. The least direct gap with it is estimated in the same way. The coupling can't be added in our DFT code, since our PAW files with 4f electrons in the core are only scalar-relativistic.", "The remaining notes are on the crystal's structure and ground state.", "The ground state's band edges weren't searched for again with spin–orbit coupling, so its gap with that may be too wide."]}, "run_times": {"this_property": ["Our DFT code, HSE06 single point with band energies (12 atoms, 3×3×3 k-mesh, bands at 6 k-points): 4.6 min on 16 vCPUs (Intel Xeon)."]}}